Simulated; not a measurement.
{"formula": "Mg3Ag3Ga2", "space_group": "P-62m", "property": "Bader charges", "method": {"name": "r²SCAN, with Bader's analysis of the density", "program": "our DFT code", "known_error": "In our tests on over 100 crystals, our DFT code's and VASP's mean charges of an element differed by 0.01 e in the median, and by about 0.3 e at most, in perchlorates, where our DFT code's match a calculation with all the electrons."}, "notes": ["A Bader charge is not an oxidation state: in a salt it's usually smaller, and in an alloy it also counts how the atoms share the space.", "Our own script averages the atoms' charges, and gives any maximum of the density on a bond between two like atoms of a non-metal or metalloid to those atoms.", "Electrons between the atoms, as in an electride, count as an atom's unless the density has a maximum there."], "structure": {"cell": {"a": 7.095, "c": 3.353}, "sites": [["Mg", "3f", 0.3809, 0, 0], ["Ag", "3g", 0.7599, 0, 0.5], ["Ga", "2d", "1/3", "2/3", 0.5]], "relaxed_in": "r²SCAN", "starting_structure": "a calculated one from the Alexandria database"}, "values": {"mean_charges_e": {"Mg": 1.57, "Ag": -0.81, "Ga": -1.14}, "mean_basin_volumes_Å3": {"Mg": 6.3, "Ag": 25.4, "Ga": 25.5}}, "ground_state": {"method": "r²SCAN", "program": "our DFT code", "energy_above_hull_meV_per_atom": 62, "magnetic_order": "none"}, "run_times": {"this_property": ["Our DFT code, r²SCAN single point with Bader charges (8 atoms, 735 k-points): 27 s on 4 vCPUs (AMD EPYC)."]}}